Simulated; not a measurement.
{"formula": "NdNi2Sb2", "space_group": "I4/mmm", "property": "Mössbauer parameters", "of": {"nucleus": "121Sb"}, "method": {"name": "r²SCAN", "program": "our DFT code", "known_error": "In our tests its isomer shifts missed 16 measured ones by 0.5 mm/s on average, and its quadrupole couplings missed 83 measured ones of various elements, three of them Sb's, by 10% in the median."}, "notes": ["The parameters are for atoms at rest. Velocities are for the γ ray of 37.13 keV. The coupling is eQVzz, for the ground level's tabulated quadrupole moment Q of −543 mb (Stone, IAEA, INDC(NDS)-0833, 2021).", "The isomer shift is against InSb, from the density at the nucleus by a straight line that is fitted to the measured shifts of 16 sites. In our tests that line put InSb itself at +0.47 mm/s, and not at zero. How well it ranks similar crystals hasn't been tested. Any hyperfine field from the 4f moments of Nd is left out.", "Spin–orbit coupling is left out, which can move the gradients at and beside Sb. In our tests it moved some heavy elements' by next to nothing, and Bi's in Bi₂Se₃ by over half.", "The remaining notes are on the crystal's structure and ground state.", "A real form can lie above another if it is made at high pressure or temperature. DFT can also misrank two forms, as r²SCAN puts rutile above anatase, and hcp Co above bcc.", "Nd is calculated as trivalent, with its 4f electrons held in the core, so their moment and levels are left out. Its PAW file is pslibrary's, regenerated with an added f projector that was set by agreement with VASP.", "The ground state's values with spin–orbit coupling are our DFT code's without it, plus the changes that VASP finds in r²SCAN, since our DFT code can't add it with our PAW files that hold 4f electrons in the core."], "caution": "The crystal's structure or ground state is in some doubt; see the notes after the results.", "structure": {"cell": {"a": 4.341, "c": 10.64}, "sites": [["Nd", "2a", 0, 0, 0], ["Ni", "4d", 0, 0.5, 0.25], ["Sb", "4e", 0, 0, 0.3637]], "relaxed_in": "r²SCAN", "starting_structure": "a calculated one from the Materials Project"}, "values": {"sites": {"Sb": {"isomer_shift_mm_per_s": 1.79, "quadrupole_coupling_mm_per_s": -9.08, "Vzz_1e21_V_per_m2": 20.7, "asymmetry": 0, "Vzz_axis": "along c"}}}, "ground_state": {"method": "r²SCAN", "program": "our DFT code", "energy_above_hull_meV_per_atom": 43, "magnetic_order_without_4f_moments": "none"}, "notes_on_the_results": {"notes": ["By Löwdin's projections, Sb's valence shell holds 1.57 s and 3.69 p electrons, of which the p orbital along the axis of Vzz holds 1.09 electrons, and the two across it 1.30 each on average. These counts move charge from anions to cations, so they compare only between sites with like neighbours, and to about 0.03 electron. In our tests such counts followed large changes of a gradient, but not always those of about 10%. In a few test crystals an s electron was worth about −19 mm/s of shift, and a p electron +1.", "The remaining notes are on the crystal's structure and ground state.", "The crystal lies 43 meV per atom above another structure of this formula, one from the Materials Project in space group P4/nmm."]}, "run_times": {"this_property": ["Our DFT code, r²SCAN single point with electric field gradients, 2 runs (5 atoms): 21 s (1,944 k-points) and 36 s (4,000 k-points) on 4 vCPUs (AMD EPYC).", "Our DFT code, r²SCAN single point (5 atoms, 864 k-points): 16 s on 4 vCPUs (AMD EPYC).", "Together these used 4.9 vCPU-minutes."]}}